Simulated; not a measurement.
{"formula": "V2O5", "space_group": "Pmmn", "property": "Seebeck coefficient against doping and temperature", "of": {"carriers": "electrons"}, "method": {"name": "Boltzmann equation at a constant relaxation time, on HSE06's bands with spin–orbit coupling, as our own script fitted them to its levels and r²SCAN's", "program": "The DFT code and BoltzTraP2 26.3.1", "known_error": "In our only tests with gaps over 1 eV in r²SCAN, on three oxides and TiCoSb, whose gaps reach 2.2 eV, it fell short of all 14 measured coefficients, typically by a third. Our checks add no k-points between the lines that a note describes, so a value can occasionally be off by several times what they show, above all where many bands cross near an edge, as in a supercell."}, "notes": ["Each mass is that of one parabolic band with as many electrons and the same conductivity or Seebeck coefficient.", "The values without an axis are for grains of all orientations side by side.", "While one sign of carrier conducts, the coefficient depends on how the relaxation time changes with energy, and not on its length. The second set of values has scattering in proportion to the density of states, which in doped crystals missed measurements by more, nearly always falling short, and sometimes had the wrong sign.", "Doping only moves the Fermi level in the static crystal's bands, which is crude at 10²¹ per cm³. Phonon drag and polarons are left out, and whether the crystal can be so doped or so heated isn't calculated.", "The remaining notes are on the crystal's structure and ground state.", "A real form can lie above another if it is made at high pressure or temperature. DFT can also misrank two forms, as r²SCAN puts rutile above anatase, and hcp Co above bcc.", "In our tests on thirteen oxides of pentavalent V, the gap in r²SCAN was from 13% narrower than the measured one to 30% wider, and more often wider."], "caution": "Some of these results are doubtful; see the notes after them.", "structure": {"origin_choice": 2, "cell": {"a": 3.535, "b": 11.564, "c": 4.222}, "sites": [["V", "4e", 0.25, 0.1018, 0.1118], ["O", "2a", 0.25, 0.25, 1.0064], ["O", "4e", 0.25, 0.1032, 0.4852], ["O", "4e", 0.25, 0.5687, 0.9962]], "relaxed_in": "r²SCAN+rVV10", "starting_structure": "a measured one from the Crystallography Open Database"}, "values": {"net_doping_per_cm3": [1e+18, 1e+19, 1e+20, 1e+21], "seebeck_coefficient_microvolt_per_K": {"300 K": [-646, -448, -254, -95], "600 K": [-736, -537, -340, -155], "900 K": [-781, -583, -385, -192]}, "seebeck_coefficient_with_scattering_by_density_of_states_microvolt_per_K": {"300 K": [-593, -395, -202, -49], "600 K": [-677, -479, -283, -102], "900 K": [-728, -530, -332, -143]}, "seebeck_coefficient_by_axis_microvolt_per_K": {"a": {"300 K": [-652, -454, -261, -103], "600 K": [-745, -547, -350, -164], "900 K": [-788, -590, -392, -198]}, "b": {"300 K": [null, null, null, null], "600 K": [null, null, null, null], "900 K": [null, null, null, null]}, "c": {"300 K": [-640, -442, -249, -84], "600 K": [-713, -514, -316, -122], "900 K": [-742, -544, -345, -145]}}, "conductivity_over_relaxation_time_1e18_per_ohm_m_s": {"300 K": [0.0095, 0.094, 0.94, 8.4], "600 K": [0.0081, 0.08, 0.8, 7.2], "900 K": [0.0067, 0.067, 0.66, 6.0]}, "conductivity_over_relaxation_time_by_axis_1e18_per_ohm_m_s": {"a": {"300 K": [0.017, 0.17, 1.7, 16], "600 K": [0.015, 0.15, 1.5, 14], "900 K": [0.013, 0.13, 1.3, 12]}, "b": {"300 K": [null, null, null, null], "600 K": [null, null, null, null], "900 K": [null, null, null, null]}, "c": {"300 K": [0.0054, 0.054, 0.53, 4.5], "600 K": [0.0042, 0.042, 0.41, 3.4], "900 K": [0.003, 0.03, 0.29, 2.5]}}, "fermi_level_above_the_conduction_band_bottom_eV": {"300 K": [-0.13, -0.07, 0.0, 0.1], "600 K": [-0.32, -0.2, -0.08, 0.07], "900 K": [-0.53, -0.35, -0.17, 0.02]}, "conductivity_mass_in_electron_masses": {"300 K": [3.0, 3.0, 3.0, 3.4], "600 K": [3.5, 3.5, 3.5, 3.9], "900 K": [4.2, 4.2, 4.3, 4.7]}, "seebeck_mass_in_electron_masses": {"300 K": [3.3, 3.3, 3.3, 3.4], "600 K": [3.3, 3.3, 3.3, 3.2], "900 K": [3.1, 3.1, 3.1, 3.0]}, "highest_power_factor_over_relaxation_time_1e10_W_per_m_K2_s": {"300 K": 8.2, "600 K": 17, "900 K": 22}, "doping_at_that_power_factor_per_cm3": {"300 K": 5e+20, "600 K": 9e+20, "900 K": 1e+21}, "seebeck_coefficient_at_that_power_factor_microvolt_per_K": {"300 K": -138, "600 K": -167, "900 K": -192}, "gap_of_these_bands_eV": 3.26}, "ground_state": {"method": "r²SCAN+rVV10", "program": "dft", "energy_above_hull_meV_per_atom": 13, "magnetic_order": "none"}, "notes_on_the_results": {"notes": ["The bands are r²SCAN's, corrected by a fit to HSE06's own levels at 42 k-points. Near the edges the fit misses a point that is left out of it by about 6 meV, on average.", "The bands have a gap of 3.26 eV, against a gap of 2.06 eV in r²SCAN with spin–orbit coupling.", "Within 0.3 eV of their bottom, the conduction bands have minima at Γ (one valley) and at the zone-boundary point k = (0, 0.5, 0) (one valley, 0.06 eV higher). Here k is in the reciprocal axes of the conventional cell. Valleys with a barrier of under 15 meV between them count as one. Where two bands cross, the interpolation can make the crossing look like a valley.", "The sums count the calculated bands' states within 1.2 eV of the band edges, with BoltzTraP2's limit on the Fermi function's argument (fd._FD_XMAX) set to 60. For the second set, our script finds the mean squared velocity at each energy in bins of 0.005 meV, on up to eight randomly shifted k-meshes.", "BoltzTraP2 interpolated the bands from 540 k-points that symmetry leaves distinct, and misses further points near the edges by about 1 meV. The crystal's lattice planes lie up to 11.6 Å apart, so each k-point near a band edge was put on a line of 16 across the zone, at right angles to those planes. As a check, the sums were repeated with lines of half as many, and with a Fourier series that is smoother from one line to the next, each time with other random shifts. That changes the given tables of Seebeck coefficients and conductivities by 2% or less, with a coefficient's size taken as at least 86 μV/K and at most 500. Any that it changes by over 5%, or doesn't give, is null, as is an axis's coefficient wherever its conductivity is. So is any mass or power factor that rests on one, or itself changes by over 10%, or whose best doping isn't settled.", "The highest power factor is sought among the dopings of 10¹⁷ to 10²¹ per cm³ that give the coefficient the carriers' own sign, and leave the Fermi level within 0.5 eV of the gap. At 900 K it is still rising at one of those limits.", "The remaining notes are on the crystal's structure and ground state.", "The crystal lies 13 meV per atom above another structure of this formula, one from our own calculations in space group P4/n."]}, "run_times": {"this_property": ["r²SCAN single point, 2 runs (14 atoms): 7 s (48 k-points) and 10 s (224 k-points) on 4 vCPUs.", "r²SCAN single point with band energies (14 atoms, 48 k-points, bands at 97 k-points): 6 s on 16 vCPUs (AMD EPYC).", "r²SCAN single point with band energies, 2 runs (14 atoms, 48 k-points): 6 s (bands at 8 k-points) and 9 s (bands at 31 k-points) on 4 vCPUs (Intel Xeon).", "r²SCAN+SOC single point with band energies, 9 runs (14 atoms, 48 k-points): from 8 s (bands at 12 k-points) to 57 s (bands at 106 k-points) on 16 vCPUs, summing to 4.0 min.", "Gaussian-process model of a hybrid's correction to the bands, 3 runs: 2 s each on 4 vCPUs (AMD EPYC), summing to 6 s.", "HSE06+SOC single point with band energies, 2 runs (14 atoms, 30 k-points, light settings): 84 s (bands at 12 k-points) and 92 s (bands at 18 k-points) on 16 vCPUs (AMD EPYC).", "BoltzTraP2, band interpolation and Boltzmann transport, 3 runs (14 atoms, 10 bands): from 32 s (300 irreducible k-points) to 39 s (540 irreducible k-points) on 4 vCPUs (AMD EPYC), summing to 1.8 min.", "BoltzTraP2, band interpolation and search for valleys (14 atoms, 10 bands, 119 irreducible k-points): 5 s on 4 vCPUs (AMD EPYC).", "Together these used 2.1 vCPU-hours."]}}